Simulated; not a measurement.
{"title": "A matched pair for the selective deposition of HfO₂: Hf(MeCp)₂Me₂, with no inhibitor, on Cu(111) and on hydroxylated Si₃N₄", "precursor": "Hf(MeCp)₂Me₂ [dimethylbis(methylcyclopentadienyl)hafnium]", "series": ["Selective deposition: each precursor, with no inhibitor, on two surfaces. The first is bare Cu(111), and the second is β-Si₃N₄(0001) with 6.0 OH and 6.0 NH per nm²", "Selective deposition: Hf(MeCp)₂Me₂ [dimethylbis(methylcyclopentadienyl)hafnium], with no inhibitor, on two surfaces. The first is bare Cu(111), and the second is each member in turn"], "method": "Plane-wave PAW DFT, on periodic slabs. Learned potentials quenched any glass and proposed the poses and paths, and r²SCAN+rVV10 refined the lowest, so it gives the structures, bond lengths and charges. The other functionals' energies are single points on those structures, with hybrids only where the slab has a gap. A lower pose or path may exist, and only a few sorts of first reaction were searched.", "known_errors": "Such calculations failed our test of whether they predict a measured selectivity. A kinetic rule, which we fixed beforehand, turned their energies into a call of growth on one surface, on the other, or with no selectivity. It was right for 22 of 50 published cases (44%), where always saying “no selectivity” is right for 25. Of the 25 selective cases it got 6 and had 3 backwards, and it called 9 of the other 25 selective. Where all the functionals agreed it was right for 19 of 38. On 24 further cases it got 11, as does that same guess. This tests the slabs, the energies and that rule together, and says nothing of any one energy's accuracy. The simpler comparisons of rates that are given here weren't tested themselves, and neither they nor the methods' agreement should be read as a forecast of whether or where a film grows. Each surface is one small, ideal patch, which is taken to stay as it is. A rate is that of the most reactive site that was found, however scarce, so a face with few such sites can seem as reactive as one with many. Steps, grain boundaries, dirt, later reactions, the precursor's decomposition in the gas and the growth of nuclei are left out, so a ratio of first steps' rates isn't a film's selectivity. This method's transition states missed our check against measurements: r²SCAN+rVV10 put 18 of 19, mostly of small molecules on silicon and metals, lower against the gas than experiments do, and was off by 0.38 eV on average (76% of their mean size, or 3.7 decades in a rate at 250 °C), and rev-vdW-DF2 by 0.30 eV (59%). A second check judged r²SCAN+rVV10's mean errors by pass marks that we fixed beforehand. Its measurements are mostly of small molecules, and its desorptions mostly of weakly bound ones, near 200 K. The 55 free-energy barriers to desorption from metals were 22% off, mostly too high, which passes, but is no better than guessing one value for all (rev-vdW-DF2 was 30% off, mostly too low, and misses). Without Au and Ag r²SCAN+rVV10's error is 32%, which would miss. The 31 on bare oxides and graphite were 18% off, which passes (rev-vdW-DF2 was 29% off, and misses). The 20 prefactors of desorption were 1.5 decades off, mostly too high, which only just passes, but is no better than guessing one value for all. The 16 free-energy barriers to a first reaction on metals were 26% off, mostly too low, which misses (rev-vdW-DF2 was 26% off, mostly too low, and misses). The 14 free-energy barriers to a layer's decomposition on metals were 51% off, mostly too high, which misses, and is no better than guessing one value for all (rev-vdW-DF2 was 50% off, and misses). The worst was four times too high, in a perfect layer that left its fragments no free site, and 3 more layers gave no value. The 10 chances that a precursor reacts at a collision were 4.2 decades off, too high in 8, which misses, and is no better than guessing one value for all (rev-vdW-DF2 was 4.0 decades off, too high in 8, and misses). About half of those references are our estimates from the dose that saturates a face, whereas the calculation is for its best site. The 12 chances that H₂ or CH₄ reacts at a collision with a metal were 1.6 decades off, too high in 12, which passes (rev-vdW-DF2 was 1.0 decades off, too high in 10, and passes). The 43 full layers' densities were 27% off, which misses. On metals the outcome was right for 42 of 43 molecules that react on heating, and 18 of 27 that leave whole, which misses. Another 5 of its slowest cases hadn't ended. No rate was checked for a precursor of Mo, Ru or Hf, on a native oxide, or for any precursor on a layer. The hydroxylated Si₃N₄ slab isn't in its lowest form. The values here count from the slab as it was prepared, unless they say otherwise.", "definitions": "Energies are electronic ones, in eV, with no zero-point term. A binding energy, a top and a reaction energy count from the surface and the molecule apart, and are negative where they lie lower. A reaction's top is its highest saddle, or what stands in for one, and its products may lie higher still. Its barrier is that top above the whole molecule's bound state, as it's given. No barrier was searched between that state and the gas or a path's start, so the desorption barrier is taken as the binding's size. A reaction's values are those of the site where its path was followed, and its product may lie lower at another. A table of the fastest reaction's rates takes each method's own fastest at each temperature. A star marks what is bound to the surface, and ·H a molecule or ligand that has taken up a hydrogen.", "rates": {"about": "Rates are by transition-state theory, from each named method's energies on r²SCAN+rVV10's structures, with a value for each temperature. The spread is the range of the methods' logarithms. rev-vdW-DF2 and optB88-vdW are close kin, so their agreement shows little. Gases are ideal, with their translation, rigid rotation, symmetry number and spin. Calculated vibrations are r²SCAN+rVV10's harmonic ones, of the whole molecule and of the surface's light atoms that it engages. A small imaginary one counts as real, and any under 50 cm⁻¹ is raised to that. Estimated vibrations come from a rule of ours, which turns a gas's rigid motions into soft vibrations and is fitted to calculated ones, so their prefactors are only typical ones. On 919 calculated states, most of them outside that fit, it misses the free energy's thermal part by 12% on average (about 13-fold in a rate at 280 °C), and by far more with bulky ligands, so it's shifted to match a like calculated state where there is one. Every site is taken to cover 0.2 nm², to match the calculated one, to ignore its neighbours and to trap each molecule that strikes it while it's empty. Desorption follows from that by detailed balance. “At once” marks a constant over kT/h, about 10¹³ s⁻¹, where this theory fails and no spread is given. A reaction's rate is how fast an unreacted site is converted for good, if that were its only reaction. A product can fall back until its by-product leaves, or until a further step uses it up, which is assumed to take a second. Only the time that a site spends unreacted is counted, so a rate can exceed that step's. An H atom that splits off an arriving molecule on a metal is assumed not to return. The rate includes the wait for a molecule, so it can't exceed the collisions, and methods that all reach that limit may still differ on the barrier. Tunnelling, other conformers and a weakly bound molecule's free gliding are left out, so the spread isn't the whole error. These are single steps on an ideal face, and not rates of growth.", "celsius": [150, 250, 350], "pressures_Pa": {"precursor": 10}}, "surfaces": {"Cu(111)": {"is": "bare Cu(111)", "work_function_eV": {"r²SCAN+rVV10": 4.94}}, "hydroxylated Si₃N₄": {"is": "β-Si₃N₄(0001) with 6.0 OH and 6.0 NH per nm²", "note": "The crystal's own narrow channels run straight through the slab, to its held back. Its lowest empty level lies at its back.", "slab's_band_edges_from_the_vacuum_eV": {"r²SCAN+rVV10": {"highest_filled": -6.61, "lowest_empty": -1.92}, "HSE06-D3(BJ)": {"highest_filled": -7.25, "lowest_empty": -2.17}}}}, "precursor_on_the_clean_surfaces": {"Cu(111)": {"cell": "1.48 nm², 108 atoms before the gas, 3×3 k-points and 510 eV", "whole_molecule": {"held_by": "no bond or hydrogen bond, going by distances", "shortest_distances_Å": {"its H to the face's Cu": 2.05}, "bader_charge_of_the_bound_molecule_e": 0.04, "binding_energy_eV": {"r²SCAN+rVV10": -1.14, "rev-vdW-DF2": -0.84, "optB88-vdW": -1.02, "spread": "0.30 eV (26%)"}, "vibrations": "calculated", "desorption": {"log10_prefactor_per_second_at_250_C": 17.0, "log10_rate_constant_per_second": {"r²SCAN+rVV10": [4.0, 6.5, 8.2], "rev-vdW-DF2": [7.6, 9.4, 10.6], "optB88-vdW": [5.4, 7.7, 9.1], "spread": [3.6, 2.9, 2.4]}}}, "fastest_reaction_by_r²SCAN+rVV10_at_250_C": {"equation": "Hf(MeCp)₂Me₂ → C₁₄H₁₉Hf* + H*, by C–H scission", "doubts": ["Some of these results are doubtful; see the notes after them."], "sort": "scission of one of its C–H bonds", "lengths_at_its_top_Å": {"C–H, parting": 1.65}, "bader_charge_of_the_gas's_atoms_at_its_end_e": -0.73, "barrier_eV": {"r²SCAN+rVV10": 1.26, "rev-vdW-DF2": 1.38, "optB88-vdW": 1.51, "spread": "0.25 eV (20%)"}, "top_eV": {"r²SCAN+rVV10": 0.11, "rev-vdW-DF2": 0.54, "optB88-vdW": 0.49, "spread": "0.43 eV (391%)"}, "reaction_energy_eV": {"r²SCAN+rVV10": -0.95, "rev-vdW-DF2": -0.36, "optB88-vdW": -0.43, "spread": "0.59 eV (62%)"}, "vibrations": "calculated", "log10_prefactor_per_second_at_250_C": 12.7, "notes_on_the_results": {"doubts": ["By r²SCAN+rVV10 at 250 °C its H could return within a second, so its rate holds only if that H is carried off.", "Its reaction energy is that of a lower form of the product, to which no way was calculated."]}}, "log10_rate_of_the_fastest_reaction_per_site_per_second": {"r²SCAN+rVV10": [-0.9, -0.5, -0.5], "rev-vdW-DF2": [-5.5, -4.6, -3.9], "optB88-vdW": [-5.0, -4.1, -3.5], "spread": [4.6, 4.1, 3.4]}, "other_reactions": [{"equation": "Hf(MeCp)₂Me₂ → Hf(MeCp)₂Me* + Me*", "r²SCAN+rVV10": {"top_eV": -0.47, "reaction_energy_eV": -1.13}, "notes_on_the_results": {"doubts": ["At 250 °C its product mostly falls back."]}}, {"equation": "Hf(MeCp)₂Me₂ → Hf(MeCp)Me₂* + MeCp*", "doubts": ["Some of these results are doubtful; see the notes after them."], "r²SCAN+rVV10": {"top_eV": 0.12, "reaction_energy_eV": -1.25}, "notes_on_the_results": {"doubts": ["Its saddle is very loose, or another motion's.", "Its reaction energy is that of a lower form of the product, to which no way was calculated."]}}]}, "hydroxylated Si₃N₄": {"cell": "1.50 nm², 150 atoms before the gas, 1×1 k-points and 540 eV", "whole_molecule": {"held_by": "no bond or hydrogen bond, going by distances", "shortest_distances_Å": {"its C to the face's H": 2.23}, "bader_charge_of_the_bound_molecule_e": 0.05, "binding_energy_eV": {"r²SCAN+rVV10": -0.8, "rev-vdW-DF2": -0.65, "optB88-vdW": -0.92, "HSE06-D3(BJ)": -0.85, "ωB97M-V": -0.9, "spread": "0.27 eV (34%)"}, "vibrations": "calculated", "desorption": {"log10_prefactor_per_second_at_250_C": 18.0, "log10_rate_constant_per_second": {"r²SCAN+rVV10": [9.8, 11.4, 12.4], "rev-vdW-DF2": [11.6, 12.8, "at once"], "optB88-vdW": [8.3, 10.2, 11.4], "HSE06-D3(BJ)": [9.2, 10.9, 12.0], "ωB97M-V": [8.6, 10.4, 11.6], "spread": [3.3, 2.6, null]}}}, "fastest_reaction_by_r²SCAN+rVV10_at_250_C": {"equation": "O–H* + Hf(MeCp)₂Me₂ → O–Hf(MeCp)₂Me* + CH₄", "sort": "exchange of its Me with the face's O–H", "lengths_at_its_top_Å": {"O–H, parting": 1.28, "Hf–C, parting": 2.37, "H–C, forming": 1.34, "Hf–O, forming": 3.33}, "barrier_eV": {"r²SCAN+rVV10": 0.53, "rev-vdW-DF2": 0.44, "optB88-vdW": 0.48, "HSE06-D3(BJ)": 0.54, "ωB97M-V": 0.71, "spread": "0.27 eV (51%)"}, "top_eV": {"r²SCAN+rVV10": -0.27, "rev-vdW-DF2": -0.21, "optB88-vdW": -0.44, "HSE06-D3(BJ)": -0.32, "ωB97M-V": -0.19, "spread": "0.25 eV (93%)"}, "reaction_energy_with_the_by_product_in_the_gas_eV": {"r²SCAN+rVV10": -2.37, "rev-vdW-DF2": -2.22, "optB88-vdW": -2.53, "HSE06-D3(BJ)": -2.48, "ωB97M-V": -2.49, "spread": "0.31 eV (13%)"}, "the_same_with_the_product_settled_to_a_lower_form_which_the_rates_do_not_use_eV": {"r²SCAN+rVV10": -2.49, "rev-vdW-DF2": -2.33, "optB88-vdW": -2.62, "HSE06-D3(BJ)": -2.58, "ωB97M-V": -2.61, "spread": "0.29 eV (12%)"}, "desorption_barrier_of_the_by_product_eV": {"r²SCAN+rVV10": 0.17, "rev-vdW-DF2": 0.14, "optB88-vdW": 0.22, "HSE06-D3(BJ)": 0.17, "ωB97M-V": 0.18, "spread": "0.08 eV (47%)"}, "vibrations": "calculated", "log10_prefactor_per_second_at_250_C": 12.4}, "log10_rate_of_the_fastest_reaction_per_site_per_second": {"r²SCAN+rVV10": [1.5, 0.9, 0.5], "rev-vdW-DF2": [0.8, 0.3, 0.0], "optB88-vdW": [3.4, 2.5, 1.9], "HSE06-D3(BJ)": [2.0, 1.3, 0.8], "ωB97M-V": [0.5, 0.0, -0.2], "spread": [2.9, 2.5, 2.1]}, "other_reactions": [{"equation": "O–H* + Hf(MeCp)₂Me₂ → O–Hf(MeCp)Me₂* + MeCpH", "doubts": ["Some of these results are doubtful; see the notes after them."], "r²SCAN+rVV10": {"top_eV": 0.93, "reaction_energy_with_the_by_product_in_the_gas_eV": -0.35}, "notes_on_the_results": {"doubts": ["Another proposed path, which might be lower, came to nothing in DFT."]}}]}}, "comparison": {"about": "These are calculated steps on ideal slabs, and no forecast of whether or where a film grows, even where the methods agree. A rule that we built on such steps called 22 of 50 published cases of selective deposition rightly (44%), where always saying “no selectivity” gets 25. What follows comes from the same states as the rates above. The precursor's uptake is how often an empty site gains it for at least a second. Where the bound molecule stays that long, every collision is assumed to count, less any that a calculated saddle before that state turns back. Otherwise it's the collisions times the chance of its likeliest reaction that leaves its central atom there. It has a range where a product can fall back or carry that atom off, or where the whole molecule, if it ignored its neighbours, would fill most sites but leaves within a second, as the further step that uses that state up takes a second or no time. Where r²SCAN+rVV10 has a by-product leave within that second, its calculated exit is the further step, and gives no range.", "log10_of_the_precursor's_uptake_on_Cu(111)_over_that_on_hydroxylated Si₃N₄": {"r²SCAN+rVV10": ["-2.0 to 2.6", "-1.4 to 1.1", "-1.0 to 0.8"], "rev-vdW-DF2": ["-6.3 to -3.2", "-4.9 to -2.7", "-3.9 to -2.4"], "optB88-vdW": ["-8.4 to -4.9", "-6.6 to -4.2", "-5.3 to -3.6"], "spread": [7.5, 5.3, 4.4]}, "at_250_C": "By r²SCAN+rVV10, on Cu(111) the precursor is taken up by reacting (Hf(MeCp)₂Me₂ → C₁₄H₁₉Hf* + H*, by C–H scission), at about 10^0 s⁻¹, or at about 10^2 s⁻¹ if the product of another path (Hf(MeCp)₂Me₂ → Hf(MeCp)₂Me* + Me*), which can fall back, is used up at once. On Cu(111) that holds only if the H that it loses doesn't return. On hydroxylated Si₃N₄ the precursor is taken up by reacting (O–H* + Hf(MeCp)₂Me₂ → O–Hf(MeCp)₂Me* + CH₄), at about 10^1 s⁻¹. Its calculated uptake is left undecided between the two by r²SCAN+rVV10, but at least tenfold faster on hydroxylated Si₃N₄ by rev-vdW-DF2 and optB88-vdW."}, "run_times": {"about": "Measured hours of all the calculations that this pair draws on, most of which other records share. A card is a GPU.", "programs": ["dft", "dft", "PET-MAD-S 1.6.0", "dft-python", "simple-dftd3 1.7"], "r²SCAN+rVV10": {"core_hours": 2273.25}, "rev-vdW-DF2": {"core_hours": 124.88}, "optB88-vdW": {"core_hours": 116.73}, "HSE06-D3(BJ)": {"core_hours": 21.68, "card_hours": 0.01}, "ωB97M-V": {"core_hours": 173.29, "card_hours": 0.01}, "searches, and other runs": {"core_hours": 608.66, "card_hours": 0.17}}}